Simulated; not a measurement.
{"formula": "Sr3AlP3", "space_group": "Cmce", "property": "point defect", "of": {"defect": "Al vacancy"}, "method": {"name": "r²SCAN+rVV10 supercell at one k-point, searched from several starting structures in PBEsol, corrected for its size, and set against HSE06's band edges", "program": "VASP 6.6.1, with our DFT code for the band edges and the permittivity, and pydefect 0.10.1 for the correction", "known_error": "This sort of defect wasn't checked systematically, but donors' levels deeper than 0.1 eV were 0.4 eV from measured ones on average, and anion vacancies' 0.6 eV, and localised holes were up to 0.8 eV too deep; formation energies were 0.5 eV off for Schottky and Frenkel pairs, nearly all in halides, and a like calculation of neutral oxygen vacancies was 0.8 eV off."}, "notes": ["Charges from +3 to −3 were calculated, in a supercell of 56 atoms whose images lie 9.9 Å apart. There, at one mean-value k-point, away from Γ, VASP relaxed 47 defect structures with PBEsol, and then, with r²SCAN+rVV10, the best at each charge that the defect held. A relaxation stops, often at its first step in the second functional, once it is predicted to gain under 4 meV more in the first or 8 meV in the second, and that gain is counted. One that runs out of steps may have up to 50 meV left. The size correction (after Kumagai and Oba) uses a static permittivity of 14.5 to 16.3 by axis.", "At a charge of −1 or above, the vacancy's holes can bond the anions around it in many ways. So further starting structures brought those anions together, or moved one towards the empty site. The most promising new structures, if any, were also relaxed in r²SCAN+rVV10, and count where it finds them clearly lower. A still lower one isn't ruled out.", "The remaining notes are on the crystal's structure and ground state.", "The gap in r²SCAN+rVV10 is typically 20 to 30% too narrow, by our tests."], "caution": "Some of these results are doubtful; see the notes after them.", "structure": {"cell": {"a": 18.642, "b": 6.435, "c": 12.372}, "sites": [["Sr", "8f", 0, 0.1688, 0.1529], ["Sr", "16g", 0.1772, 0.1848, 0.8684], ["Al", "8d", 0.4159, 0, 0], ["P", "8f", 0, 0.2075, 0.4003], ["P", "16g", 0.1576, 0.2004, 0.6189]], "relaxed_in": "r²SCAN+rVV10", "starting_structure": "a calculated one from the Alexandria database"}, "values": {"host_band_gap_eV": 1.79, "stable_charges": [3, 1, -2, -3], "further_charges_may_be_stable": true, "transition_levels": [{"charges": "+3/+1", "above_valence_band_eV": 0.62, "below_conduction_band_eV": 1.18}, {"charges": "+1/-2", "above_valence_band_eV": 0.73, "below_conduction_band_eV": 1.06}, {"charges": "-2/-3", "above_valence_band_eV": 0.92, "below_conduction_band_eV": 0.88, "kind": "hole localised at the defect"}], "formation_energy_with_fermi_level_at_valence_band_top_eV": {"+3": 0.3, "+2": 1.07, "+1": 1.53, "0": 2.69, "-1": 3.1, "-2": 3.73, "-3": 4.64}, "formation_energy_with_fermi_level_in_mid_gap_eV": 1.93, "growth_for_these_energies": {"favours_the_defect": "most", "chemical_potentials_from_elements_at_0_K_eV": {"Al": -1.29}, "in_equilibrium_with": ["solid SrP from the Materials Project"]}, "opposite_growth": {"chemical_potentials_from_elements_at_0_K_eV": {"Al": -0.06}, "in_equilibrium_with": ["solid Sr₃Al₂P₄ from the Materials Project", "solid SrAl₄ from the Materials Project"], "adds_to_formation_energy_eV": 1.24}, "unpaired_electrons": {"+3": 0, "+1": 0, "-2": 1, "-3": 0}}, "ground_state": {"method": "r²SCAN+rVV10", "program": "our DFT code", "energy_above_hull_meV_per_atom": 0, "magnetic_order": "none"}, "notes_on_the_results": {"notes": ["Aligned by the mean electrostatic potential, HSE06's valence-band top lies 0.29 eV below r²SCAN+rVV10's, and its conduction-band bottom 0.12 eV above r²SCAN+rVV10's, whose gap is 1.39 eV with the supercell's settings. Unless it is said below, a deep level stays put while those edges move, so its depth changes by that edge's shift.", "The level (+3/+1) takes more than one electron at once (negative U), and there the charge +2 lies 0.15 eV higher. The level (+1/−2) takes more than one electron at once (negative U), and there the charge 0 lies 0.43 eV higher and −1 lies 0.10 eV higher. At the level (−2/−3) the hole is localised on a single P (one with 6 Sr neighbours). Its energy is taken from the orbital that it empties, in the distorted cell with that orbital filled, since r²SCAN would spread it out, and moves with the valence-band top from r²SCAN to HSE06. In our tests holes that spread this far over their neighbours came out 0.2 to 0.3 eV too deep in a cell of the usual size.", "At a charge of −3, its 4 nearest P (at first 2.39 Å away) move about 0.25 Å outwards. At a charge of +1, one P atom nearby moves 1.9 Å towards the site, and then has 2 P at 2.24 Å. At a charge of +3, one P atom nearby moves 2.4 Å, into the empty site, and then has 3 P at 2.21 to 2.25 Å. At a charge of −2 the defect has the localised hole. 42% of its orbital is on one P, with 14% on another P nearby. The first P's 6 bonds to Sr, of 2.95 to 3.05 Å, lengthen by between 0.05 and 0.09 Å.", "The following capture's numbers are only for information, and aren't settled, since the carrier is loosely trapped, and in GaN such a one's emission came out 0.8 eV too low. At a charge of −2 the defect can capture an electron from the conduction-band bottom, which frees 0.88 eV. The atoms then move, by 2.3 amu^½ Å in mass-weighted distance, and give 0.30 eV to phonons, so the emission peaks at 0.58 eV. Of that relaxation, 0.15 eV is the correction for the cell's size, mostly for the ions' polarisation beyond it. The motion and its forces are only those within the cell. By the forces that set off that motion, the phonons' mean energy is 23 meV, and so the Huang–Rhys factor is 13. That makes the band 0.20 eV wide at half its height in the cold, and 0.30 eV at 300 K. The two states' parabolas cross 0.28 eV up, which is the classical barrier to capture without light. Any error in HSE06's gap passes into these energies.", "With the Fermi level less than 0.25 eV below the conduction-band bottom its energy is below zero, so it would form until it had pushed the Fermi level back.", "At a charge of +3 it has in effect become P on Al's site beside a vacancy of P. No barrier to that change was calculated, so a plain vacancy may persist, with other levels. Only the nearest neighbours are listed, so longer bonds may be left out.", "The remaining notes are on the crystal's structure and ground state.", "Learned potentials relaxed some other structures of this formula and put them higher, and DFT didn't calculate them, so one may still be lower."]}, "run_times": {"this_property": ["Our DFT code, r²SCAN single point (28 atoms, 12 k-points): 15 s on 4 vCPUs (AMD EPYC).", "Our DFT code, r²SCAN single point (28 atoms, 48 k-points): 19 s on 16 vCPUs (AMD EPYC).", "Our DFT code, r²SCAN single point with band energies (28 atoms, 12 k-points, bands at 31 k-points): 17 s on 16 vCPUs (AMD EPYC).", "Our DFT code, r²SCAN single point with band energies (28 atoms, 12 k-points, bands at 4 k-points): 19 s on 4 vCPUs (AMD EPYC).", "Our DFT code, HSE06 single point (28 atoms, 12 k-points): 90 s on 32 vCPUs (AMD EPYC).", "Our DFT code, r²SCAN single point with band energies (28 atoms, 45 k-points, bands at 4 k-points): 10 s on 16 vCPUs (AMD EPYC).", "Our DFT code, r²SCAN DFPT Γ-point phonons, permittivity and Born charges with their ground state (28 atoms, 45 k-points, further k-points of its own for the field's response): 3.6 min on 16 vCPUs (AMD EPYC).", "pydefect, finite-size charge corrections, 59 runs: 2 to 6 s each on 4 vCPUs (AMD EPYC), summing to 3.0 min.", "Its runs, timed or not, include those on the perfect crystal, and any on an element, but not those behind its hull of competing phases."]}}